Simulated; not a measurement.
{"formula": "La2CuS4", "space_group": "P2_1/c", "property": "electronic permittivity and Born charges", "method": {"name": "HSE06 perturbation theory, with the ions held, on the structure from r²SCAN", "program": "dft", "known_error": "In our tests of HSE06 on 19 crystals without moments, the electronic permittivity was typically 2% from the measured one, and at worst 35% too low."}, "notes": ["The indices and the reflectance, at normal incidence, hold well below the gap and above the vibrations, and the polarisability is by Clausius and Mossotti's relation. A single permittivity is a mean over directions, and the single index and the reflectance follow from the mean electronic permittivity. The principal indices are listed lowest first, and the birefringence is their spread.", "Tensors have x along a and y in the plane of a and b, and a Born tensor is that of the atom at its site's listed position, with a row for each direction of the field. An element's sites are numbered in the structure's order.", "The structure's stability wasn't tested in HSE06.", "The remaining notes are on the crystal's structure and ground state.", "r²SCAN puts Cu's and Ag's filled d levels too high, so such a compound's gap is typically 0.6 to 1.1 eV too narrow, and can close."], "caution": "Some of these results are doubtful; see the notes after them.", "structure": {"cell": {"a": 7.76, "b": 7.584, "c": 10.919, "beta": 104.66}, "sites": [["La", "4e", 0.0295, 0.1251, 0.3249], ["La", "4e", 0.4404, 0.2021, 0.139], ["Cu", "4e", 0.1776, 0.6163, 0.4959], ["S", "4e", 0.0539, 0.2123, 0.5867], ["S", "4e", 0.2527, 0.605, 0.707], ["S", "4e", 0.2903, 0.0675, 0.875], ["S", "4e", 0.3897, 0.5548, 0.0259]], "relaxed_in": "r²SCAN", "starting_structure": "a measured one from the Crystallography Open Database"}, "values": {"electronic_permittivity": 6.92, "refractive_index": 2.63, "principal_refractive_indices": [2.6, 2.64, 2.654], "birefringence": 0.054, "reflectance_below_the_gap": 0.202, "electronic_polarisability_Å3_per_formula_unit": 24.6, "electronic_permittivity_tensor": [[6.76, 0, -0.03], [0, 7.04, 0], [-0.03, 0, 6.96]], "born_charges_e": [{"site": "La1", "mean": 4.28, "tensor": [[3.76, -0.31, -0.24], [-0.07, 4.51, -0.03], [-0.39, 0.13, 4.56]]}, {"site": "La2", "mean": 4.29, "tensor": [[4.4, 0.48, 0.19], [0.51, 4.57, 0.04], [0.36, 0.07, 3.91]]}, {"site": "Cu", "mean": 0.43, "tensor": [[0.39, 0.05, -0.03], [0.13, 0.51, 0.03], [-0.05, 0.07, 0.39]]}, {"site": "S1", "mean": -2.5, "tensor": [[-2.3, -0.2, 0.31], [-0.24, -2.28, -0.14], [0.29, -0.2, -2.92]]}, {"site": "S2", "mean": -2.46, "tensor": [[-2.69, 0.19, -0.07], [0.21, -2.84, -0.09], [-0.04, -0.18, -1.83]]}, {"site": "S3", "mean": -2.48, "tensor": [[-2.3, 0.47, -0.19], [0.49, -2.6, -0.25], [-0.19, -0.02, -2.54]]}, {"site": "S4", "mean": -1.56, "tensor": [[-1.26, -0.48, 0.03], [-0.36, -1.86, 0.38], [0.02, 0.4, -1.57]]}]}, "ground_state": {"method": "r²SCAN", "program": "dft", "energy_above_hull_meV_per_atom": 1, "magnetic_order": "none"}, "notes_on_the_results": {"notes": ["Those differ slightly, which adds to the error of any difference between the runs, and can by itself fail a check.", "The field's k-mesh was a little too coarse. So HSE06's response is corrected by two thirds of the change that r²SCAN shows from that mesh to a converged one, since HSE06's electronic permittivity changed by about that share in our tests. Uncorrected, the mean electronic permittivity is 6.78.", "The remaining notes are on the crystal's structure and ground state.", "Learned potentials relaxed some other structures of this formula and put them higher, and DFT didn't calculate them, so one may still be lower."]}, "run_times": {"this_property": ["HSE06 single point (28 atoms, 12 k-points): 23 s on 16 vCPUs (AMD EPYC).", "HSE06 DFPT permittivity and Born charges with their ground state (28 atoms, 12 k-points): 38 min on 32 vCPUs (Intel Xeon).", "r²SCAN DFPT permittivity and Born charges with their ground state (28 atoms, 12 k-points): 4.5 min on 16 vCPUs (Intel Xeon).", "r²SCAN DFPT permittivity and Born charges with their ground state (28 atoms, 24 k-points, further k-points of its own for the field's response): 41 s on 16 vCPUs (AMD EPYC).", "Together these used 22 vCPU-hours."]}}